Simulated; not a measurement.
{"formula": "PbReO4F", "space_group": "C2/m", "property": "effective masses", "method": {"name": "r²SCAN+rVV10 without spin–orbit coupling or phonons, as the bare bands' conductivity masses, averaged over each edge's carriers at 300 K", "program": "The DFT code and BoltzTraP2 26.3.1", "known_error": "In our tests against HSE06 with spin–orbit coupling, r²SCAN's mean masses were 8% off for the electrons of 12 semiconductors and 13% off for the holes of nine, which were mostly too light."}, "notes": ["A carrier's mass is the harmonic mean over directions.", "The distance to the next band is the least at one k-point, among the states within 0.1 eV of the edge.", "Spin–orbit coupling on its heavy atoms can change the masses markedly.", "Coordinates of k are in the reciprocal axes of the conventional cell.", "The remaining notes are on the crystal's structure and ground state.", "The gap in r²SCAN+rVV10 is typically 20 to 30% too narrow, by our tests.", "With spin–orbit coupling a gap in r²SCAN+rVV10 is usually too narrow, so it needn't be nearer the real one than the gap without."], "structure": {"cell": {"a": 9.666, "b": 7.869, "c": 7.353, "beta": 104.49}, "sites": [["Pb", "4i", 0.1902, 0, 0.1286], ["Re", "4i", 0.344, 0, 0.7171], ["O", "4i", 0.2303, 0, 0.4953], ["O", "4i", 0.4827, 0, 0.3007], ["O", "8j", 0.1824, 0.3223, 0.1549], ["F", "4i", 0.0338, 0, 0.8313]], "relaxed_in": "r²SCAN+rVV10", "starting_structure": "a calculated one from the Alexandria database"}, "values": {"electron_mass_mₑ": 2.3, "electron_masses_by_direction_mₑ": {"at 12° from [10−1]": 1.4, "at 4° from [101]": 2.8, "along b": 4.0}, "electron_mass_within_layers_mₑ": 3.1, "electron_density_of_states_mass_mₑ": 2.5, "effective_density_of_conduction_states_at_300_K_per_cm3": 9.8e+19, "conduction_bottom_at": "zone-boundary point k = (1, 0, −0.5)", "distance_to_the_next_conduction_band_eV": 0.25, "hole_mass_mₑ": 1.8, "hole_masses_by_direction_mₑ": {"at 3° from [101]": 1.4, "along b": 2.0, "at 13° from [10−1]": 2.2}, "hole_mass_within_layers_mₑ": 1.7, "hole_density_of_states_mass_mₑ": 2.7, "effective_density_of_valence_states_at_300_K_per_cm3": 1.1e+20, "valence_top_at": "near k = (0.5, 0, 0.22)", "distance_to_the_next_valence_band_eV": 0.55}, "ground_state": {"method": "r²SCAN+rVV10", "program": "dft", "energy_above_hull_meV_per_atom": 66, "magnetic_order": "none"}, "run_times": {"this_property": ["r²SCAN+rVV10 single point with band energies, 5 runs (14 atoms, 45 k-points): from 8 s (bands at 57 k-points) to 21 s (bands at 320 k-points) on 16 vCPUs (AMD EPYC), summing to 68 s.", "r²SCAN+rVV10 single point with band energies (14 atoms, 45 k-points, bands at 1 k-point): 7 s on 4 vCPUs (AMD EPYC).", "BoltzTraP2, band interpolation and Boltzmann transport (14 atoms, 6 bands, 549 irreducible k-points): 6 s on 4 vCPUs (AMD EPYC).", "Together these used 19 vCPU-minutes."]}}